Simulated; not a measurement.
{"formula": "SrCr3Ti4O12", "space_group": "Im-3", "property": "band gap and magnetic moments under pressure", "method": {"name": "r²SCAN+U (U = 1 eV on Cr and 1.4 eV on Ti), from cells of slightly less and more volume with the shape and atoms relaxed, at 0 K", "program": "dft", "known_error": "In our tests of r²SCAN on nine mostly stiff crystals without moments, the gap's dE/d ln V was on average 1.0 eV from the measured one and its dE/dP 7 meV per GPa, though a soft crystal's error per GPa can be many times that, and those tests say nothing of a magnet's slopes."}, "notes": ["The remaining notes are on the crystal's structure and ground state.", "In our tests on oxides, the gap in r²SCAN with a U missed measured ones by 0.5 eV on average, and was about as often too wide as too narrow.", "r²SCAN+U can choose the wrong magnetic order, or give one to a crystal that really has none."], "caution": "Some of these results are doubtful; see the notes after them.", "structure": {"cell": {"a": 7.511}, "sites": [["Sr", "2a", 0, 0, 0], ["Cr", "6b", 0, 0.5, 0.5], ["Ti", "8c", 0.25, 0.25, 0.25], ["O", "24g", 0, 0.1855, 0.3004]], "relaxed_in": "r²SCAN+U (U = 1 eV on Cr and 1.4 eV on Ti)", "starting_structure": "a calculated one from the Open Quantum Materials Database"}, "values": {"gap_slope_with_pressure_meV_per_GPa": -2.4, "gap_slope_with_log_volume_eV": 0.53, "least_direct_gap_slope_with_log_volume_eV": 0.46, "log_moment_slope_with_log_volume": 0.15, "hydrostatic_bulk_modulus_GPa": 218}, "ground_state": {"method": "r²SCAN+U", "program": "dft", "energy_above_hull_meV_per_atom": 38, "band_gap_eV": 0.69, "magnetic_order": "antiferromagnetic"}, "notes_on_the_results": {"notes": ["With 2% less and more volume (steps of 0.02 in ln V), and the shape and atoms relaxed, in the same magnetic order, the pressure changes by +4.56 and −4.18 GPa, which is a bulk modulus of 218 GPa.", "The r²SCAN+U gap changes by −11 meV when squeezed and by +10 meV when stretched, so dE/d ln V is 0.53 eV and dE/dP is −2.4 meV per GPa.", "The least direct gap changes by −9 meV when squeezed and by +9 meV when stretched, so its dE/d ln V is 0.46 eV and its dE/dP is −2.1 meV per GPa.", "The integral of the spin density's size, which is 0.60 μB per atom, changes by −0.29% when squeezed and by +0.29% when stretched, so d ln m/d ln V is 0.15.", "A slope of under 1 eV in the volume is within the method's error, so even its sign is unsure.", "The remaining notes are on the crystal's structure and ground state.", "The lowest calculated mixture of competing phases rests on the fitted energy of Cr, with which that metal's compounds are usually off by 0.1 eV for each of its atoms, and seldom by over 0.3. Alloys and other metal-rich compounds of Cr are left out in r²SCAN+U, and one of them might lower the mixture."]}, "run_times": {"this_property": ["r²SCAN+U relaxation in a fixed cell, 3 runs (40 atoms, 5×5×5 k-mesh, spin-polarised, 3 steps): 33 s each on 16 vCPUs (AMD EPYC), summing to 99 s.", "r²SCAN+U single point with band energies, 3 runs (40 atoms, 5×5×5 k-mesh, bands at 19 k-points, spin-polarised): 25 to 28 s each on 16 vCPUs (AMD EPYC), summing to 79 s.", "Together these used 47 vCPU-minutes."]}}